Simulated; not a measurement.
{"formula": "EuTiN2", "space_group": "Pmmn", "property": "band gap", "method": {"name": "HSE06, without phonons or spin–orbit coupling", "program": "dft", "known_error": "In our tests HSE06 left no gap in two magnets that are measured to have one of about 1 eV or more."}, "notes": ["The calculation keeps the crystal's symmetry, so it could miss a gap that needs orbitals or charges to order, or atoms to pair.", "The remaining notes are on the crystal's structure and ground state.", "r²SCAN can make the volume of a compound of divalent Eu 5% too small.", "r²SCAN can choose the wrong magnetic order in a metal."], "caution": "The crystal's structure or ground state is in some doubt; see the notes after the results.", "structure": {"origin_choice": 2, "cell": {"a": 3.645, "b": 3.997, "c": 7.586}, "sites": [["Eu", "2a", 0.25, 0.25, 0.158], ["Ti", "2a", 0.25, 0.25, 0.5868], ["N", "2a", 0.25, 0.25, 0.833], ["N", "2b", 0.25, 0.75, 0.533]], "relaxed_in": "r²SCAN", "starting_structure": "a calculated one, made by putting other elements into a structure from the Materials Project or the Crystallography Open Database and relaxing it with the learned potential PET-OMat"}, "values": {"band_gap_eV": 0.0}, "ground_state": {"method": "r²SCAN", "program": "dft", "energy_above_hull_meV_per_atom": 0, "band_gap_eV": 0.0, "magnetic_order": "ferromagnetic"}, "notes_on_the_results": {"notes": ["The bands touch, cross or nearly do, so any gap is under 0.05 eV.", "The band edges aren't followed once the gap has closed, so how far the bands overlap or have crossed is unknown.", "It isn't counted as a half-metal in HSE06: the minority spin has a gap of 1.87 eV, but the Fermi level lies at or beyond its upper edge.", "The remaining notes are on the crystal's structure and ground state.", "r²SCAN puts europium's filled 4f states too high, which often closes a gap, and then makes its magnetic order unreliable. In that functional the crystal's electrons nearly fill whole bands, so the real one may well be a semiconductor."]}, "run_times": {"this_property": ["HSE06 single point with band energies, 2 runs (8 atoms, 128 k-points, bands at 8 k-points, spin-polarised): 43 to 50 s each on 16 vCPUs (Intel Xeon).", "PBEsol+U single point, 2 runs (8 atoms, 24 k-points, spin-polarised): 4 to 5 s each on 4 vCPUs (Intel Xeon).", "PBEsol+U search for the lowest filling of the orbitals (8 atoms, 24 k-points, spin-polarised, light settings): 5 s on 4 vCPUs (Intel Xeon).", "Together these used 26 vCPU-minutes."]}}